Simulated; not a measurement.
{"formula": "YbPuO4", "space_group": "R-3m", "property": "relaxed structure and formation energy", "method": {"name": "r²SCAN", "program": "dft", "known_error": "On compounds of Pa to Cm in our tests, with or without rVV10, it missed over 50 measured formation enthalpies by 0.07 to 0.08 eV per atom and 147 volumes by 2.2% on average."}, "notes": ["A learned potential took the relaxation's first steps, and DFT finished it. No distortion of lower symmetry was looked for, except any that an order of spins or orbitals brings, so the crystal may be unstable against one.", "The values with spin–orbit coupling rest on a further run, with no atom moved and the spins started along c. All the others leave it out. With Pa to Cm we haven't tested the coupling's effect on the formation energy against measurement, and it can differ much between functionals and between programs.", "The hull is built from a list of measured and predicted phases of these elements, in the same method. Most of those were relaxed by a learned potential and then loosely by DFT, which in a few left the potential's cell as it was.", "In our tests the cohesive energies of Th to Cm missed by up to 1 eV per atom.", "The density takes Pu's mass number as 244.", "A label such as O1 counts that element's sites, in the structure's order.", "The formation energy is relative to fcc Yb, distorted δ-Pu (not its usual form, antiferromagnetic in r²SCAN, unlike the real metal) and O₂ molecules.", "Our list of phases has no other structure of this formula, so none was compared.", "r²SCAN binds trivalent Yb too weakly, by about 0.6 eV for each Yb atom beyond its usual error, and divalent YbCl₂ by 0.4, in our tests against measurement. It also puts Yb's filled 4f levels too high, which narrows the gap of a compound of divalent Yb or closes it.", "A partly filled 5f shell has several states in r²SCAN, and a calculation can end in one that is up to 0.1 eV per atom above the lowest, with another gap and another ranking of the magnetic orders.", "The moments on plutonium are the spins alone, without the orbital moment, which opposes the spin and is usually as large or larger. The real moments on plutonium, and their order, may be quite different, or they may vanish.", "Plutonium has no stable isotope, so this crystal is radioactive.", "r²SCAN can choose the wrong magnetic order, or give one to a crystal that really has none."], "values": {"formation_energy_eV_per_atom": -3.342, "energy_above_hull_meV_per_atom": 0, "cohesive_energy_eV_per_atom": 6.11, "band_gap_eV": 0.43, "gap_is_direct": false, "least_direct_gap_eV": 0.44, "density_g_per_cm3": 10.82, "volume_Å3_per_atom": 12.3, "magnetic_order": "ferrimagnetic", "kind_of_order_is_decided_in_this_method": true, "net_moment_μB_per_formula_unit": 2.0, "formation_energy_with_spin_orbit_eV_per_atom": -3.406, "band_gap_with_spin_orbit_eV": 0.37, "dimensions_of_bonding": 3, "is_polar": false, "nearest_neighbours_Å": {"Pu–O": 2.11, "Yb–O": 2.29}, "neighbours": {"Yb": "8 O (2 at 2.29 and 6 at 2.35 Å) [YbO₈ cube]", "Pu": "8 O (2 at 2.11 and 6 at 2.29 Å) [PuO₈ cube]", "O1": "1 Yb at 2.29 Å and 3 Pu at 2.29 Å", "O2": "1 Pu at 2.11 Å and 3 Yb at 2.35 Å"}, "shortest_distances_of_other_pairs_Å": {"Yb–Pu": 3.67, "Yb–Yb": 3.81, "Pu–Pu": 3.81}, "lowest_mixture_of_other_formulas": [{"formula": "PuO2", "space_group": "Fm-3m", "share_of_atoms": 0.5, "formation_energy_eV_per_atom": -3.581, "structure_is_from": "the Materials Project"}, {"formula": "Yb2O3", "space_group": "Ia-3", "share_of_atoms": 0.417, "formation_energy_eV_per_atom": -3.469, "structure_is_from": "the Materials Project"}, {"formula": "O2", "space_group": "C2/m", "share_of_atoms": 0.083, "formation_energy_eV_per_atom": -0.028, "structure_is_from": "the Materials Project"}], "energy_above_that_mixture_meV_per_atom": -104}, "structure": {"cell": {"a": 3.813, "c": 17.588}, "sites": [["Yb", "3a", 0, 0, 0], ["Pu", "3b", 0, 0, 0.5], ["O", "6c", 0, 0, 0.1301], ["O", "6c", 0, 0, 0.3798]], "relaxed_in": "r²SCAN", "before_relaxation": {"source": "a calculated one from the Alexandria database", "space_group": "R-3m", "cell": {"a": 3.862, "c": 17.316}, "sites": [["Yb", "3a", 0, 0, 0], ["Pu", "3b", 0, 0, 0.5], ["O", "6c", 0, 0, 0.1357], ["O", "6c", 0, 0, 0.3865]]}}, "notes_on_the_results": {"notes": ["Through its 8 O, Yb shares edges with 6 Yb and 6 Pu. Through its 8 O, Pu shares edges with 6 Yb and 6 Pu.", "By learned potentials' estimate, a mixture with Yb₆Pu₃O₁₇ (structure by analogy, space group C2), which is not calculated here, lies about 11 meV per atom below the lowest calculated mixture of competing phases. Such an estimate is often off by about 10 meV per atom. The estimate rests on a structure that a learned potential relaxed, and DFT didn't.", "The relaxed crystal is itself among the listed phases, one built by analogy with a form of SrPuO₄.", "The band gap is indirect, from Γ to the zone-boundary point k = (0, 0, 1.5). Both edges of the gap belong to the majority spin. The least direct gap within one spin lies at Γ. r²SCAN puts the filled 5f levels of plutonium too high and the empty ones too low, so the real gap may be much wider than r²SCAN's, as it was by 1.5 to 2 eV in our tests of three dioxides. Here k is in the reciprocal axes of the conventional cell.", "Spin–orbit coupling changes the gap by at most a third, and on average narrows the direct gaps by under a third of the least one, so the bands are taken not to be inverted by it."]}, "run_times": {"relaxation_and_ground_state": ["The learned potential PET-OMat, first guess at the structure, which DFT may not use (6 atoms): 8 s on 4 vCPUs (Intel Xeon).", "r²SCAN single point, 11 runs: from 18 s (6 atoms, 256 k-points, light settings) to 14 min (12 atoms, 128 k-points, spin-polarised, light settings) on 4 vCPUs (Intel Xeon), summing to 41 min.", "r²SCAN single point, 7 runs (spin-polarised, light settings): from 19 s (6 atoms, 256 k-points) to 2.9 min (12 atoms, 128 k-points) on 16 vCPUs, summing to 10 min.", "r²SCAN relaxation (6 atoms, 256 k-points, spin-polarised, 7 steps): 2.0 min on 4 vCPUs (Intel Xeon).", "r²SCAN single point with band energies, 3 runs (6 atoms, spin-polarised): from 44 s (196 k-points, bands at 17 k-points) to 71 s (500 k-points, bands at 171 k-points) on 4 vCPUs (Intel Xeon), summing to 3.0 min.", "r²SCAN+SOC single point with band energies (6 atoms, 196 k-points, bands at 17 k-points): 2.4 min on 4 vCPUs (Intel Xeon).", "r²SCAN+SOC single point with band energies (6 atoms, 196 k-points, with a search for the band edges over many further k-points): 3.0 min on 16 vCPUs (Intel Xeon).", "Together these used 6.7 vCPU-hours."]}}